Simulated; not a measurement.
{"material": "YNi4B", "structure_type": "space group P6/mmm", "space_group": "P6/mmm (191)", "method": "Plane-wave PAW DFT, on a perfect, fully ordered crystal. r²SCAN, PBEsol and RPBE each relaxed it at 0 K within its space group, and searched its primitive cell for a lower electronic or magnetic state. Each keeps its own lattice. The main method is r²SCAN, whose lattice and moments any further method takes, with no such search. Spin–orbit coupling is left out unless it's named. Each film or square line is a flawless single crystal at 295 K, with the bulk's bands, and with walls that are assumed to scatter every electron diffusely. Grain boundaries, liners, surface states and confinement are left out, so the narrowest widths only show that model's limit. It's solved in the relaxation-time approximation, in which each state takes the transport time of the nearest patch of the Fermi surface in the bulk's full Boltzmann solution for scattering by phonons. A mean is over 192 evenly spread orientations, as for long grains in series.", "lab_check": "This model passed its lab check on elemental metals' films. With diffuse faces the main method differed from 16 measured rises in resistivity of thin single-crystal films, of 6 elemental metals and nearly all from one laboratory, by 39% on average (12 too low), where our limit for passing is 50%, and gave about half of the one magnet's. It differed from 12 less certain values by a factor of 1.5 on average. An earlier study of this model missed a stricter limit on more films. Lines are unchecked. No compound has a firm check.", "conventional_cell_by_method": {"r²SCAN": {"a_A": 4.9443, "c_A": 6.8858}, "PBEsol": {"a_A": 4.9119, "c_A": 6.8751}, "RPBE": {"a_A": 5.0333, "c_A": 7.0175}}, "primitive_cell_in_r²SCAN": {"vectors_A": [[4.9443, 0.0, 0.0], [-2.4721, 4.2819, 0.0], [0.0, 0.0, 6.8858]], "fractional_sites": [["Y", 0.0, 0.0, 0.0], ["Y", 0.0, 0.0, 0.5], ["Ni", 0.3333, 0.6667, 0.0], ["Ni", 0.6667, 0.3333, 0.0], ["Ni", 0.5, 0.0, 0.2917], ["Ni", 0.0, 0.5, 0.2917], ["Ni", 0.5, 0.5, 0.2917], ["Ni", 0.0, 0.5, 0.7083], ["Ni", 0.5, 0.0, 0.7083], ["Ni", 0.5, 0.5, 0.7083], ["B", 0.3333, 0.6667, 0.5], ["B", 0.6667, 0.3333, 0.5]]}, "largest_difference_from_a_fuller_solution_on_the_Cartesian_axes_at_5_to_20_nm_percent": {"r²SCAN": 0.3, "PBEsol": 0.5, "RPBE": 0.4, "r²SCAN with spin–orbit coupling": 0.3}, "widths_nm": [2, 3, 4, 5, 7, 10, 15, 20, 30, 50], "mean_resistivity_uohm_cm": {"r²SCAN": {"bulk": 22.3, "film": [69.6, 55.3, 47.7, 42.9, 37.2, 32.7, 29.1, 27.3, 25.5, 24.1], "line": [125.0, 91.1, 74.1, 63.8, 51.9, 42.8, 35.7, 32.2, 28.7, 26.0]}, "PBEsol": {"bulk": 22.1, "film": [67.7, 53.9, 46.6, 42.0, 36.5, 32.2, 28.7, 27.0, 25.2, 23.9], "line": [121.0, 88.3, 72.0, 62.0, 50.6, 41.9, 35.0, 31.6, 28.3, 25.7]}, "RPBE": {"bulk": 23.0, "film": [72.8, 57.8, 49.8, 44.7, 38.7, 34.0, 30.2, 28.3, 26.4, 24.9], "line": [131.0, 95.8, 77.8, 66.9, 54.3, 44.7, 37.2, 33.5, 29.7, 26.9]}, "r²SCAN with spin–orbit coupling": {"bulk": 22.6, "film": [70.4, 56.0, 48.3, 43.5, 37.7, 33.2, 29.5, 27.7, 25.9, 24.5], "line": [126.0, 92.1, 75.0, 64.5, 52.5, 43.3, 36.2, 32.6, 29.1, 26.4]}}, "least_and_most_of_the_orientations_tried_in_r²SCAN_uohm_cm": {"film": {"5 nm": [13.9, 56.6], "10 nm": [11.8, 42.6], "20 nm": [10.8, 35.2]}, "line": {"5 nm": [17.8, 78.8], "10 nm": [13.8, 53.2], "20 nm": [11.7, 40.3]}}, "by_top_face_in_r²SCAN_uohm_cm": {"(0001), with the current along [11-20]": {"film": {"5 nm": 45.0, "10 nm": 37.2, "20 nm": 32.9}, "line": {"5 nm": 67.8, "10 nm": 48.6, "20 nm": 38.5}}, "(0001), with the current at right angles to [11-20]": {"film": {"5 nm": 45.0, "10 nm": 37.2, "20 nm": 32.9}, "line": {"5 nm": 78.4, "10 nm": 52.9, "20 nm": 40.1}}, "(10-10), with the current along [-12-10]": {"film": {"5 nm": 48.6, "10 nm": 39.0, "20 nm": 33.8}, "line": {"5 nm": 67.9, "10 nm": 48.6, "20 nm": 38.5}}, "(10-10), with the current at right angles to [-12-10]": {"film": {"5 nm": 13.9, "10 nm": 11.8, "20 nm": 10.8}, "line": {"5 nm": 17.8, "10 nm": 13.8, "20 nm": 11.7}}, "(11-20), with the current along [0001]": {"film": {"5 nm": 13.9, "10 nm": 11.8, "20 nm": 10.8}, "line": {"5 nm": 17.8, "10 nm": 13.8, "20 nm": 11.7}}, "(11-20), with the current at right angles to [0001]": {"film": {"5 nm": 55.6, "10 nm": 42.4, "20 nm": 35.2}, "line": {"5 nm": 78.4, "10 nm": 52.9, "20 nm": 40.1}}, "(10-11), with the current along [-12-10]": {"film": {"5 nm": 50.2, "10 nm": 39.8, "20 nm": 34.1}, "line": {"5 nm": 68.2, "10 nm": 48.9, "20 nm": 38.7}}, "(10-11), with the current at right angles to [-12-10]": {"film": {"5 nm": 34.8, "10 nm": 24.9, "20 nm": 19.7}, "line": {"5 nm": 44.0, "10 nm": 29.3, "20 nm": 21.9}}}, "mean_resistivity_of_a_10_nm_line": {"range_across_methods_as_percent_of_their_mean": 6.6, "over_copper's_in_the_same_functional": {"r²SCAN": 5.27, "PBEsol": 5.21, "RPBE": 5.15, "r²SCAN with spin–orbit coupling": 5.34}}, "mean_resistivity_of_a_5_nm_line": {"range_across_methods_as_percent_of_their_mean": 7.6, "over_copper's_in_the_same_functional": {"r²SCAN": 4.4, "PBEsol": 4.32, "RPBE": 4.34, "r²SCAN with spin–orbit coupling": 4.45}}, "run_times": ["r²SCAN relaxation of the crystal, with a search for lower electronic states, in the DFT code (12 atoms): 57 s on 32 vCPUs (AMD EPYC).", "PBEsol relaxation of the crystal, with a search for lower electronic states, in the DFT code (12 atoms): 34 s on 32 vCPUs (AMD EPYC).", "RPBE relaxation of the crystal, with a search for lower electronic states, in the DFT code (12 atoms): 103 s on 32 vCPUs (Intel Xeon).", "r²SCAN phonons and phonon-limited resistivity, in the DFT code (12 atoms): 148 s on one H100.", "PBEsol phonons and phonon-limited resistivity, in the DFT code (12 atoms): 2,500 s on 32 vCPUs (Intel Xeon).", "RPBE phonons and phonon-limited resistivity, in the DFT code (12 atoms): 177 s on one H100.", "r²SCAN with spin–orbit coupling phonons and phonon-limited resistivity, in the DFT code (12 atoms): 610 s on one H100."]}